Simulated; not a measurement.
{"formula": "CeNi2Si2", "space_group": "I4/mmm", "property": "relaxed structure and formation energy", "method": {"name": "r²SCAN", "program": "dft", "known_error": "On alloys and other crystals with few anions or none in our tests, it missed measured formation enthalpies by 0.05 eV per atom and volumes by 1.5% on average."}, "notes": ["A learned potential took the relaxation's first steps, and DFT finished it. No distortion of lower symmetry was looked for, except any that an order of spins or orbitals brings, so the crystal may be unstable against one.", "The hull is built from a list of measured and predicted phases of these elements, in the same method. Most of those were relaxed by a learned potential and then loosely by DFT, which in a few left the potential's cell as it was.", "In our tests the cohesive energies of 22 transition metals missed by 0.4 eV per atom on average, and a compound carries its elements' errors in proportion.", "The states at the Fermi level are averaged over about 0.1 eV.", "The formation energy is relative to fcc Ce, ferromagnetic fcc Ni and diamond Si.", "A real form can lie above another if it is made at high pressure or temperature. DFT can also misrank two forms, as r²SCAN puts rutile above anatase, and hcp Co above bcc.", "r²SCAN leaves the 4f electron of trivalent Ce at the Fermi level, which can make an insulator a metal. A partly filled 4f shell has several states in r²SCAN, and a calculation can end in one that is up to 0.1 eV per atom above the lowest.", "r²SCAN can give a metal moments that are too large, or that the real one lacks, and can choose the wrong order.", "The moment on Ce is the spin alone, without the orbital moment, which opposes the spin and is usually larger."], "structure": {"cell": {"a": 4.031, "c": 9.452}, "sites": [["Ce", "2a", 0, 0, 0], ["Ni", "4d", 0, 0.5, 0.25], ["Si", "4e", 0, 0, 0.3704]], "relaxed_in": "r²SCAN", "before_relaxation": {"source": "a measured one from the Crystallography Open Database", "space_group": "I4/mmm", "cell": {"a": 4.026, "c": 9.556}, "sites": [["Ce", "2a", 0, 0, 0], ["Ni", "4d", 0, 0.5, 0.25], ["Si", "4e", 0, 0, 0.371]]}}, "values": {"formation_energy_eV_per_atom": -0.808, "energy_above_hull_meV_per_atom": 15, "cohesive_energy_eV_per_atom": 5.33, "band_gap_eV": 0.0, "states_at_fermi_level_per_eV_per_atom": 0.74, "unenhanced_sommerfeld_coefficient_mJ_per_K2_per_mol_of_atoms": 1.76, "density_g_per_cm3": 6.78, "volume_Å3_per_atom": 15.36, "magnetic_order": "ferromagnetic", "kind_of_order_is_decided_in_this_method": true, "net_moment_μB_per_formula_unit": 0.51, "dimensions_of_bonding": 3, "is_polar": false, "nearest_neighbours_Å": {"Ni–Si": 2.31, "Ce–Si": 3.1}, "neighbours": {"Ce": "8 Si at 3.10 Å and 8 Ni at 3.11 Å [2 more Si at 3.50 Å]", "Ni": "4 Si at 2.31 Å, 4 Ni at 2.85 Å and 4 Ce at 3.11 Å", "Si": "4 Ni at 2.31 Å, 1 Si at 2.45 Å and 4 Ce at 3.10 Å [1 more Ce at 3.50 Å]"}, "lowest_mixture_of_other_formulas": [{"formula": "CeNi5Si3", "space_group": "Cmcm", "share_of_atoms": 0.4, "formation_energy_eV_per_atom": -0.686, "structure_is_from": "our own calculations"}, {"formula": "CeNiSi2", "space_group": "Cmcm", "share_of_atoms": 0.356, "formation_energy_eV_per_atom": -0.845, "structure_is_from": "the Materials Project"}, {"formula": "Ce3Ni4Si4", "space_group": "Immm", "share_of_atoms": 0.244, "formation_energy_eV_per_atom": -0.781, "structure_is_from": "the Materials Project"}], "energy_above_that_mixture_meV_per_atom": -42}, "measured": ["Measured at an unlisted temperature: a = 4.026 Å and c = 9.556 Å (Streletskii et al., Materials Research Bulletin 35, 719, 2000; COD 1526699). The relaxed volume is 0.8% smaller. In the measured cell, the relaxed fractional coordinates put every atom within 0.01 Å of its measured place.", "Measured: Sommerfeld coefficient 6.6 mJ/(K²·mol of atoms).", "Measured: band gap 0 eV (a metal, no gap).", "Measured: volume 15.49 Å³/atom (diffraction).", "Measured: volume 15.60 Å³/atom (diffraction)."], "notes_on_the_results": {"notes": ["The crystal lies 15 meV per atom above another structure of this formula, one built by analogy with a form of CePt₂Si₂, in space group P4/nmm. That structure has a formation energy of −0.823 eV per atom and 15.1 Å³ per atom, and is listed with 10 atoms in its primitive cell. On its own mesh of k-points, that structure's gap is zero in r²SCAN.", "The relaxed crystal is itself among the listed phases, one from the Materials Project, and the Materials Project or the COD lists a sample in its space group."]}, "run_times": {"relaxation_and_ground_state": ["r²SCAN single point, 7 runs: from 9 s (5 atoms, 600 k-points, light settings) to 94 s (5 atoms, 1,152 k-points, spin-polarised) on 4 vCPUs (AMD EPYC), summing to 5.8 min.", "r²SCAN single point, 3 runs (spin-polarised): from 25 s (10 atoms, 300 k-points, light settings) to 1.8 min (20 atoms, 256 k-points, light settings) on 16 vCPUs (AMD EPYC), summing to 3.9 min.", "r²SCAN relaxation (5 atoms, 512 k-points, spin-polarised, 6 steps): 1.9 min on 4 vCPUs (AMD EPYC).", "r²SCAN relaxation, 2 runs (spin-polarised): 41 s (5 atoms, 1,152 k-points, 3 steps) and 4.5 min (10 atoms, 576 k-points, 5 steps) on 16 vCPUs (AMD EPYC).", "r²SCAN single point with band energies (5 atoms, 1,152 k-points, bands at 284 k-points, spin-polarised): 28 s on 16 vCPUs (AMD EPYC).", "Together these used 3.1 vCPU-hours."]}}